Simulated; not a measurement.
{"formula": "MgB2", "space_group": "P6/mmm", "property": "dilute substitutional solute", "of": {"solute": "Mo"}, "method": {"name": "r²SCAN supercell, relaxed in a fixed cell and corrected for its strain", "program": "dft", "known_error": "In pure non-magnetic metals, plain r²SCAN missed 22 measured heats of solution by 0.13 eV on average and up to 0.5, 32 changes of volume by 0.6 Å³ and up to 3.8, with transition metals' the worst, and 18 bindings with a vacancy by 0.07 eV and up to 0.2, and all three heats at saturation were 0.3 to 0.7 eV too high; no compound was checked."}, "notes": ["One atom of Mo took the place of one of Mg or B in a supercell of 72 atoms that repeats every 9.3 Å, and the atoms were relaxed in the fixed cell. Each of two unlike sites was calculated."], "structure": {"cell": {"a": 3.068, "c": 3.514}, "sites": [["Mg", "1a", 0, 0, 0], ["B", "2d", "1/3", "2/3", 0.5]], "relaxed_in": "r²SCAN", "starting_structure": "a measured one from the Crystallography Open Database"}, "values": {"replaces": "Mg", "heat_of_solution_from_its_element_eV": -1.29, "chemical_potential_of_the_replaced_atom_for_that_heat_from_its_element_eV": -0.22, "heat_of_solution_at_saturation_eV": 0.13, "change_of_volume_Å3_per_solute_atom": -4.0, "solute_moment_μB": 0.7, "strongest_binding_with_a_neighbouring_vacancy_that_is_not_rare_at_that_chemical_potential_eV": -0.31, "that_vacancy_is_of": "B"}, "ground_state": {"method": "r²SCAN", "program": "dft", "energy_above_hull_meV_per_atom": 0, "magnetic_order": "none"}, "notes_on_the_results": {"notes": ["Its heat of solution on Mg is −1.29 eV, counted from bcc Mo (space group Im-3m), so dissolving it gives off heat. That is for the growth of the host that favours the solute most, with a chemical potential, counted from the element at 0 K, of −0.22 eV for Mg, in equilibrium with solid MgB₄ from the Materials Project. The heat would be 4.60 eV on B, in the growth that favours each. So those differences needn't be site preferences. The Mo prefers the site of Mg to that of B by 6.00 eV where the host is grown poorest in Mg, and the site of Mg to that of B by 5.67 eV where it is poorest in B. At saturation the heat on Mg is 0.13 eV, with chemical potentials, counted from the elements at 0 K, of −1.20 eV for Mo and 0.00 eV for Mg, in equilibrium with solid Mg₂MoB₆ from Alexandria. That heat depends on how stable solid Mg₂MoB₆ really is, for which only a predicted structure was used. The higher the heat at saturation, the less dissolves.", "With the Mo on Mg, relaxing moves the nearest atoms: 12 B by 0.04 Å inwards. The Mo stays on the site, and as nearest neighbours has 12 B at 2.45 Å. By the cell's stress and the host's bulk modulus, each atom of Mo would shrink the crystal by 4.0 Å³, or 42% of a mean atom's volume. The Mo has a moment of 0.71 μB. A real solute's may fluctuate or be screened, which this calculation can't show, and its size and heat depend on it. The cell has a net moment of 1.19 μB, along the solute's.", "On B the Mo would change the volume by +18.4 Å³, ends 0.53 Å off the site, has next to no moment, and has 3 B at 1.98 to 2.22 Å.", "Its binding energy with a vacancy of B at 2.49 Å is −0.31 eV, so they repel. There the Mo, which is on Mg, moves 0.02 Å away from the empty site. With other neighbours it is 0.06 eV for Mg at 3.51 Å and −0.07 eV for Mg at 3.07 Å. Each is counted from the solute and the vacancy in cells of their own, with every cell corrected for its strain. A lone vacancy takes 1.66 eV on B and 2.44 eV on Mg, in the growth for which the heat of solution is given. A kind that takes over 0.3 eV more than the cheapest is rare, and its binding doesn't count. The binding of −0.31 eV is counted from cells with net moments of 1.2 μB for the pair, 0.0 for the lone vacancy and 1.2 for the lone Mo, which the real crystal may lack.", "No site between the atoms was calculated. Each cell was relaxed again after the Mo, or a lone vacancy's neighbour, had been pushed 0.3 Å off its place, so that no symmetry could hold it. That lowered the cell's energy by 0.75 eV for the lone Mo on B, and the results above are for that form. A lower form may still have been missed. Zero-point motion and the entropy of vibrations are left out."]}, "run_times": {"this_property": ["Choice of a supercell: 3 s on 16 vCPUs (AMD EPYC).", "r²SCAN single point, 3 runs (3 atoms, 6,144 k-points): 9 to 12 s each on 4 vCPUs (AMD EPYC), summing to 31 s.", "r²SCAN single point, 14 runs: from 24 s (72 atoms, 3×3×3 k-mesh, spin-polarised) to 6.5 min (71 atoms, 256 k-points, spin-polarised) on 16 vCPUs (AMD EPYC), summing to 28 min.", "r²SCAN relaxation in a fixed cell, 26 runs (3×3×3 k-mesh): from 11 s (72 atoms, 4 steps) to 2.9 min (71 atoms, spin-polarised, 6 steps) on 16 vCPUs, summing to 22 min.", "Together these used 14 vCPU-hours.", "Its runs, timed or not, include those on the perfect crystal, but not any shared ones behind its elements' energies and its competing phases."]}}